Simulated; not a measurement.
{"formula": "ScRh2", "space_group": "Fd-3m", "property": "plasma frequency and Fermi velocity", "method": {"name": "r²SCAN", "program": "The DFT code and BoltzTraP2 26.3.1", "known_error": "In our tests on 28 metals, its plasma frequencies missed the measured ones by 13% in the median and were mostly too high, most of all in the magnets Fe and FeSn, at 1.7 and 2.6 times the measured."}, "notes": ["BoltzTraP2 interpolated the bands from 84 irreducible k-points. The sums over the Fermi surface are at 300 K, without spin–orbit coupling. The plasma frequency is Drude's, unscreened. All electrons are taken to have one mean free path λ, which isn't calculated. Correlations that make electrons heavier are left out."], "structure": {"origin_choice": 2, "cell": {"a": 7.296}, "sites": [["Sc", "8a", 0.125, 0.125, 0.125], ["Rh", "16d", 0.5, 0.5, 0.5]], "relaxed_in": "r²SCAN", "starting_structure": "a calculated one from the Open Quantum Materials Database"}, "values": {"plasma_frequency_eV": 3.54, "rms_fermi_velocity_1e5_m_per_s": 3.73, "resistivity_times_mean_free_path_1e-16_ohm_m2": 15.8}, "ground_state": {"method": "r²SCAN", "program": "dft", "energy_above_hull_meV_per_atom": 55, "magnetic_order": "none"}, "notes_on_the_results": {"notes": ["On their own k-mesh, these sums have 0.56 states per eV and atom at the Fermi level."]}, "run_times": {"this_property": ["r²SCAN single point with band energies, 3 runs (6 atoms, 8×8×8 k-mesh): from 8 s (bands at 35 k-points) to 25 s (bands at 320 k-points) on 4 vCPUs (Intel Xeon), summing to 45 s.", "BoltzTraP2, band interpolation and Boltzmann transport, 2 runs (6 atoms, 5 bands): 5 s (35 irreducible k-points) and 5 s (84 irreducible k-points) on 4 vCPUs (AMD EPYC).", "Together these used 3.7 vCPU-minutes."]}}